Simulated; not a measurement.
{"formula": "Ba2AlUO6", "space_group": "Fm-3m", "property": "altermagnetism and spin splitting", "method": {"name": "r²SCAN+U (U = 1 eV on uranium)", "program": "dft", "known_error": "Its classing of a given order agreed with a second analysis for all 137 antiferromagnets in our tests, so it is as sure as the calculated order and structure."}, "notes": ["These values belong to the calculated collinear order, which may well not be the real one, and another order would have others.", "In the calculated order, spins are opposed in half of the U–U pairs at 5.82 Å and in all at 8.23 Å. The real crystal's pattern can be another.", "The values leave out spin–orbit coupling.", "The remaining notes are on the crystal's structure and ground state.", "The moments on uranium are the spins alone, without the orbital moment, which opposes the spin and is usually as large or larger. The real moments on uranium, and their order, may be quite different, or they may vanish.", "In our tests on UO₂, CeO₂ and CeF₃, the gap in r²SCAN+U was about 1 to 3 eV too narrow (against the measured gaps in Chen and Kaltsoyannis, J. Phys. Chem. C 126, 11426, 2022; Lukens et al., Chemical Science, 2023; and Itoh et al., Journal of Luminescence, 2009).", "With spin–orbit coupling a gap in r²SCAN+U is usually too narrow, so it needn't be nearer the real one than the gap without.", "r²SCAN+U can choose the wrong magnetic order, or give one to a crystal that really has none."], "structure": {"cell": {"a": 8.235}, "sites": [["Ba", "8c", 0.25, 0.25, 0.25], ["Al", "4a", 0, 0, 0], ["U", "4b", 0.5, 0.5, 0.5], ["O", "24e", 0.2378, 0, 0]], "relaxed_in": "r²SCAN+U (U = 1 eV on uranium)", "starting_structure": "a calculated one from the Alexandria database"}, "values": {"is_altermagnet": false, "largest_spin_moment_within_a_sphere_μB": 0.89}, "ground_state": {"method": "r²SCAN+U", "program": "dft", "energy_above_hull_meV_per_atom": 0, "magnetic_order": "antiferromagnetic"}, "notes_on_the_results": {"notes": ["It isn't an altermagnet, since a translation takes one spin's atoms to the other's, which makes the two spins' bands the same at every k-point. None of the orders that were searched is one."]}}